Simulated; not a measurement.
{"series": "Core levels of the products of the adsorption of the compounds MF3 on amorphous SiO₂ with 4.1 OH per nm²", "what_changes": "the central atom M", "about": "These values are gathered from the members' own records, and the series may have further members that aren't given here. A pair of members is compared in the methods that have both. The methods disagree on it if two put it in opposite orders, each by more than any stated margin, and it's otherwise too close to tell if one is within that margin. Signs are counted likewise. A percentage is null where the mean size is within the margin. Agreement between methods doesn't show that they're right.", "quantities": [{"quantity": "shift of the named atom's line from the free molecule's, in eV", "methods_and_checks": ["Plane-wave PAW DFT in VASP 6.6.1, as the difference of total energies with and without a core hole, corrected on a surface for the hole's periodic images. Each functional takes the same structure, which r²SCAN+rVV10 in our DFT code relaxed, mostly from a learned potential's proposal. Each element's binding energies are tied to one measured line, so the functionals' agreement on their size shows little, and it's their changes between members that test them. The runs have a frozen core, and on our test molecules r²SCAN's 2p shifts of Al, Si, P and S were on average 6 to 7% larger than all-electron PySCF's, by up to 0.6 eV, and some metals' were off by as large a share or more. A small shift whose initial- and final-state parts nearly cancel can be off by a larger one. A member with unlike atoms of an element gives the sort that its note names. Unless the quantity names an element, that atom can be of another element from one member to the next, as the one that binds comes first. Outside metals each face has its own zero, its vacuum level, so a change of binding energy between faces includes that of their potentials, and spectra wouldn't show it as it stands. Members can differ in their site and coverage, and their own records have the known errors."], "members": [{"member": "BF3", "note": "1s of B in BF2, bonded to 2 F, and to O of the surface; counted from free BF3's B bonded to 3 F; its sort is unchecked against measurements", "r²SCAN": -2.23, "HSE06": -2.22, "PBEsol": -2.29}, {"member": "NF3", "note": "1s of F, bonded to Si of the surface; counted from free NF3's F bonded to N; its sort is unchecked against measurements", "r²SCAN": -2.03, "HSE06": -2.12, "PBEsol": -2.1}], "agreement": {"margin": 0.1, "all methods": {"on_each_member's_sign": {"agree": 2, "disagree": 0}, "on_each_pair's_order": {"agree": 0, "disagree": 0, "too_close_to_tell": 1}}, "HSE06 against r²SCAN": {"on_each_member's_sign": {"agree": 2, "disagree": 0}, "on_each_pair's_order": {"agree": 0, "disagree": 0, "too_close_to_tell": 1}, "mean_difference": -0.04, "mean_absolute_difference_as_percent_of_the_mean_size": 2.3, "mean_absolute_difference_in_changes_between_members_as_percent_of_their_mean_size": 50.0}, "PBEsol against r²SCAN": {"on_each_member's_sign": {"agree": 2, "disagree": 0}, "on_each_pair's_order": {"agree": 1, "disagree": 0}, "mean_difference": -0.065, "mean_absolute_difference_as_percent_of_the_mean_size": 3.1, "mean_absolute_difference_in_changes_between_members_as_percent_of_their_mean_size": 5.0}}}, {"quantity": "F 1s binding energy from the clean face's vacuum level, in eV", "methods_and_checks": ["Plane-wave PAW DFT in VASP 6.6.1, as the difference of total energies with and without a core hole, corrected on a surface for the hole's periodic images. Each functional takes the same structure, which r²SCAN+rVV10 in our DFT code relaxed, mostly from a learned potential's proposal. Each element's binding energies are tied to one measured line, so the functionals' agreement on their size shows little, and it's their changes between members that test them. The runs have a frozen core, and on our test molecules r²SCAN's 2p shifts of Al, Si, P and S were on average 6 to 7% larger than all-electron PySCF's, by up to 0.6 eV, and some metals' were off by as large a share or more. A small shift whose initial- and final-state parts nearly cancel can be off by a larger one. A member with unlike atoms of an element gives the sort that its note names. Unless the quantity names an element, that atom can be of another element from one member to the next, as the one that binds comes first. Outside metals each face has its own zero, its vacuum level, so a change of binding energy between faces includes that of their potentials, and spectra wouldn't show it as it stands. Members can differ in their site and coverage, and their own records have the known errors."], "members": [{"member": "BF3", "note": "1s of F, bonded to Si of the surface; its sort is unchecked against measurements", "r²SCAN": 693.3, "HSE06": 693.23, "PBEsol": 693.17}, {"member": "NF3", "note": "1s of F, bonded to Si of the surface; its sort is unchecked against measurements", "r²SCAN": 692.76, "HSE06": 692.73, "PBEsol": 692.68}], "agreement": {"margin": 0.1, "all methods": {"on_each_member's_sign": {"agree": 2, "disagree": 0}, "on_each_pair's_order": {"agree": 1, "disagree": 0}}, "HSE06 against r²SCAN": {"on_each_member's_sign": {"agree": 2, "disagree": 0}, "on_each_pair's_order": {"agree": 1, "disagree": 0}, "mean_difference": -0.05, "mean_absolute_difference_as_percent_of_the_mean_size": 0.0, "mean_absolute_difference_in_changes_between_members_as_percent_of_their_mean_size": 7.4}, "PBEsol against r²SCAN": {"on_each_member's_sign": {"agree": 2, "disagree": 0}, "on_each_pair's_order": {"agree": 1, "disagree": 0}, "mean_difference": -0.105, "mean_absolute_difference_as_percent_of_the_mean_size": 0.0, "mean_absolute_difference_in_changes_between_members_as_percent_of_their_mean_size": 9.3}}}, {"quantity": "shift from the substrate's own line, of a surface atom that the species has changed, in eV", "methods_and_checks": ["Plane-wave PAW DFT in VASP 6.6.1, as the difference of total energies with and without a core hole, corrected on a surface for the hole's periodic images. Each functional takes the same structure, which r²SCAN+rVV10 in our DFT code relaxed, mostly from a learned potential's proposal. Each element's binding energies are tied to one measured line, so the functionals' agreement on their size shows little, and it's their changes between members that test them. The runs have a frozen core, and on our test molecules r²SCAN's 2p shifts of Al, Si, P and S were on average 6 to 7% larger than all-electron PySCF's, by up to 0.6 eV, and some metals' were off by as large a share or more. A small shift whose initial- and final-state parts nearly cancel can be off by a larger one. A member with unlike atoms of an element gives the sort that its note names. Unless the quantity names an element, that atom can be of another element from one member to the next, as the one that binds comes first. Outside metals each face has its own zero, its vacuum level, so a change of binding energy between faces includes that of their potentials, and spectra wouldn't show it as it stands. Members can differ in their site and coverage, and their own records have the known errors."], "members": [{"member": "BF3", "note": "1s of surface O bonded to Si, and to B of the species; its sort is unchecked against measurements", "r²SCAN": 0.51, "HSE06": 0.55, "PBEsol": 0.51}, {"member": "NF3", "note": "2p3/2 of surface Si bonded to 3 O, and to F of the species; its sort is unchecked against measurements", "r²SCAN": 0.34, "HSE06": 0.34, "PBEsol": 0.33}], "agreement": {"margin": 0.1, "all methods": {"on_each_member's_sign": {"agree": 2, "disagree": 0}, "on_each_pair's_order": {"agree": 1, "disagree": 0}}, "HSE06 against r²SCAN": {"on_each_member's_sign": {"agree": 2, "disagree": 0}, "on_each_pair's_order": {"agree": 1, "disagree": 0}, "mean_difference": 0.02, "mean_absolute_difference_as_percent_of_the_mean_size": 4.7, "mean_absolute_difference_in_changes_between_members_as_percent_of_their_mean_size": 23.5}, "PBEsol against r²SCAN": {"on_each_member's_sign": {"agree": 2, "disagree": 0}, "on_each_pair's_order": {"agree": 1, "disagree": 0}, "mean_difference": -0.005, "mean_absolute_difference_as_percent_of_the_mean_size": 1.2, "mean_absolute_difference_in_changes_between_members_as_percent_of_their_mean_size": 5.9}}}]}